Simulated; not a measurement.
{"formula": "Zr3Sn", "space_group": "Pmmn", "property": "Bader charges", "method": {"name": "r²SCAN, with Bader's analysis of the density", "program": "our DFT code", "known_error": "In our tests on over 100 crystals, our DFT code's and VASP's mean charges of an element differed by 0.01 e in the median, and by about 0.3 e at most, in perchlorates, where our DFT code's match a calculation with all the electrons."}, "notes": ["Sites are numbered by element in the order of the structure's list, and are given only where an element's atoms differ by 0.05 e or more.", "A Bader charge is not an oxidation state: in a salt it's usually smaller, and in an alloy it also counts how the atoms share the space.", "Our own script averages the atoms' charges, and gives any maximum of the density on a bond between two like atoms of a non-metal or metalloid to those atoms.", "Electrons between the atoms, as in an electride, count as an atom's unless the density has a maximum there.", "The values leave out spin–orbit coupling."], "caution": "The crystal's structure or ground state is in some doubt; see the notes after the results.", "values": {"mean_charges_e": {"Zr": 0.53, "Sn": -1.59}, "charges_of_unlike_sites_e": {"Zr1": 0.64, "Zr2": 0.48}, "mean_basin_volumes_Å3": {"Zr": 20.0, "Sn": 29.7}}, "structure": {"origin_choice": 2, "cell": {"a": 5.14, "b": 6.106, "c": 5.715}, "sites": [["Zr", "2a", 0.25, 0.25, 0.1341], ["Zr", "4e", 0.25, 0.0008, 0.6478], ["Sn", "2b", 0.25, 0.75, 0.1643]], "relaxed_in": "r²SCAN", "starting_structure": "a calculated one from the Alexandria database"}, "ground_state": {"method": "r²SCAN", "program": "our DFT code", "energy_above_hull_meV_per_atom": 46, "magnetic_order": "none"}, "notes_on_the_results": {"notes": ["The remaining notes are on the crystal's structure and ground state.", "Another structure of this formula, one from the Materials Project in space group Pm-3n, lies 21 meV per atom below the crystal."]}, "run_times": {"this_property": ["Our DFT code, r²SCAN single point with Bader charges (8 atoms, 504 k-points): 49 s on 4 vCPUs (Intel Xeon)."]}}